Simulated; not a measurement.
{"formula": "ZrAu", "space_group": "P4/mmm", "property": "Bader charges", "method": {"name": "r²SCAN, with Bader's analysis of the density", "program": "our DFT code", "known_error": "In our tests on over 100 crystals, our DFT code's and VASP's mean charges of an element differed by 0.01 e in the median, and by about 0.3 e at most, in perchlorates, where our DFT code's match a calculation with all the electrons."}, "notes": ["A Bader charge is not an oxidation state: in a salt it's usually smaller, and in an alloy it also counts how the atoms share the space.", "Our own script averages the atoms' charges, and gives any maximum of the density on a bond between two like atoms of a non-metal or metalloid to those atoms.", "Electrons between the atoms, as in an electride, count as an atom's unless the density has a maximum there.", "The values leave out spin–orbit coupling."], "caution": "The crystal's structure or ground state is in some doubt; see the notes after the results.", "structure": {"cell": {"a": 3.117, "c": 4.046}, "sites": [["Zr", "1a", 0, 0, 0], ["Au", "1d", 0.5, 0.5, 0.5]], "relaxed_in": "r²SCAN", "starting_structure": "a calculated one from the Materials Project"}, "values": {"mean_charges_e": {"Zr": 1.44, "Au": -1.44}, "mean_basin_volumes_Å3": {"Zr": 14.9, "Au": 24.4}}, "ground_state": {"method": "r²SCAN", "program": "our DFT code", "energy_above_hull_meV_per_atom": 76, "magnetic_order": "antiferromagnetic"}, "notes_on_the_results": {"notes": ["The remaining notes are on the crystal's structure and ground state.", "The crystal lies 76 meV per atom above another structure of this formula, one built by analogy with a form of ZrAg, in space group P4/nmm.", "DFT often gives a metal weak moments that the real one lacks, so this one's may not be real."]}, "run_times": {"this_property": ["Our DFT code, r²SCAN single point with Bader charges, 2 runs (4 atoms, 2,700 k-points, spin-polarised): 37 to 83 s each on 4 vCPUs (AMD EPYC)."]}}